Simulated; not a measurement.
{"formula": "BaAu2Ga", "space_group": "Pmmn", "property": "orbital make-up of the electronic states", "method": {"name": "r²SCAN, with Löwdin's projections of the states", "program": "our DFT code", "known_error": "In our tests on 61 crystals, our DFT code and VASP agreed within 0.05 eV on a centre and 1 point on a share nine times in ten, but another choice of orbitals often changes a share by 10 to 60% of itself, and typically moves a centre by 0.1 eV, or by 0.3 for an early metal's d and 0.7 for a metal's p."}, "notes": ["Our DFT code projects the states on free atoms' orbitals, made orthogonal by Löwdin's method, and our own script averages over energy, so counts and shares are approximate.", "A shell's centre is the mean energy of the middle 80% of its filled states, over all its element's atoms, and its marks are the means around their 10% and 90% points. Its count includes its share of the bonds, so a formally empty shell has one too.", "Energies are from the Fermi level, and states are counted down to −12 eV, or −17 for Ba 5p, Ga 4s and Ga 4p. A shell may have gaps between its marks, so its centre is a mean and needn't be a level. Weight in a distant band can pull a mark far out, and the centre too.", "Densities of states are of both spins, and are converged to about 5%, except beside narrow peaks and in dips. Those at the Fermi level are averaged over about 0.1 eV, so beside a steep edge they take in its tail.", "The rest of the states lies in shells that aren't named, such as most elements' outer s, or in no orbital, as between the atoms. Most metals' empty p shells aren't projected on, so their neighbours' counts and shares take in part of that weight.", "The empty d shell of Ba is projected on for the shares, and not for the counts.", "The d shell of Ba is wide enough to take in part of the neighbours' states, so its weight at the Fermi level can be too high.", "These states are calculated without spin–orbit coupling, which would split Au 5d and Ba 5p."], "structure": {"origin_choice": 2, "cell": {"a": 4.636, "b": 7.111, "c": 6.234}, "sites": [["Ba", "2a", 0.25, 0.25, 0.1244], ["Au", "4e", 0.25, 0.044, 0.6291], ["Ga", "2b", 0.25, 0.75, 0.3552]], "relaxed_in": "r²SCAN", "starting_structure": "a calculated one from the Open Quantum Materials Database"}, "values": {"filled_shells": {"Ba 5p": {"electrons_per_atom": 6.0, "centre_eV": -13.95, "lower_mark_eV": -14.1, "upper_mark_eV": -13.7}, "Au 5d": {"electrons_per_atom": 9.7, "centre_eV": -4.71, "lower_mark_eV": -5.9, "upper_mark_eV": -3.5}, "Ga 4s": {"electrons_per_atom": 1.5, "centre_eV": -6.18, "lower_mark_eV": -8.6, "upper_mark_eV": -1.2}, "Ga 4p": {"electrons_per_atom": 2.6, "centre_eV": -2.95, "lower_mark_eV": -6.6, "upper_mark_eV": -0.3}}, "states_at_the_fermi_level_per_eV_per_atom": 0.44, "mean_states_per_eV_per_atom_in_ranges_from_the_fermi_level": {"−1.5 to 0 eV": 0.38, "−0.3 to 0 eV": 0.49, "0 to 0.3 eV": 0.41, "0 to 1.5 eV": 0.52}, "shares_at_the_fermi_level_percent": {"Ga 4p": 42, "Ba 5d": 25, "Au 5d": 10, "Ga 4s": 4, "the rest": 20}, "states_at_the_fermi_level_per_eV_per_atom_of_its_element": {"Ba 5d": 0.43, "Au 5d": 0.088, "Ga 4s": 0.076, "Ga 4p": 0.73}}, "ground_state": {"method": "r²SCAN", "program": "our DFT code", "energy_above_hull_meV_per_atom": 88, "magnetic_order": "none"}, "notes_on_the_results": {"notes": ["Within 1.5 eV of the Fermi level the density of states, per eV and atom and averaged over about 0.1 eV, is highest (0.61) at the upper end of that range. Within 1.5 eV of the Fermi level it is lowest (0.28) at −1.30 eV."]}, "run_times": {"this_property": ["Our DFT code, r²SCAN single point with density of states, 2 runs (8 atoms, 240 k-points, 1,540-point k-mesh for the density of states): 38 s each on 16 vCPUs (Intel Xeon).", "Of these, the runs added for the analysis of the shells (methods run: r²SCAN) used 10 vCPU-minutes.", "Of these, the runs added for the analysis of the Fermi level (methods run: r²SCAN) used 10 vCPU-minutes.", "A calculation may also rest on runs that weren't added for it."]}}